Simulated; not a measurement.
{"formula": "Au8SnSb2", "space_group": "P-1", "property": "relaxed structure and formation energy", "method": {"name": "r²SCAN", "program": "dft", "known_error": "On alloys and other crystals with few anions or none in our tests, it missed measured formation enthalpies by 0.05 eV per atom and volumes by 1.5% on average. Its competing phases and elements may have used any of our builds. Put on one zero, their energies agreed within 0.13 meV per atom in nine of ten, but about one magnetic run in fifty ended in another state."}, "notes": ["A learned potential took the relaxation's first steps, and DFT finished it. No distortion of lower symmetry was looked for, except any that an order of spins or orbitals brings, so the crystal may be unstable against one.", "The values with spin–orbit coupling rest on a further run, with no atom moved. All the others leave it out.", "The hull is built from a list of measured and predicted phases of these elements, in the same method. Most of those were relaxed by a learned potential and then loosely by DFT, which in a few left the potential's cell as it was.", "In our tests the cohesive energies of 22 transition metals missed by 0.4 eV per atom on average, and a compound carries its elements' errors in proportion.", "The states at the Fermi level are averaged over about 0.1 eV.", "A label such as Au1 counts that element's sites, in the structure's order.", "The formation energy is relative to fcc Au, grey Sn and rhombohedral Sb.", "Our list of phases has no other structure of this formula, so none was compared.", "r²SCAN puts grey tin, the reference for Sn, about 0.1 eV per atom too far below white tin, the metal (against the real difference in Mehl et al., arXiv:2010.07168). So a metal's formation energy can be about 0.1 eV too high for each Sn atom, as our fit to measured intermetallics also finds, with a wide scatter. That changes its energy above the hull only where elemental Sn is a competing phase."], "values": {"formation_energy_eV_per_atom": 0.036, "energy_above_hull_meV_per_atom": 76, "cohesive_energy_eV_per_atom": 3.21, "band_gap_eV": 0.0, "states_at_fermi_level_per_eV_per_atom": 0.36, "unenhanced_sommerfeld_coefficient_mJ_per_K2_per_mol_of_atoms": 0.85, "density_g_per_cm3": 13.99, "volume_Å3_per_atom": 20.9, "magnetic_order": "none", "formation_energy_with_spin_orbit_eV_per_atom": 0.042, "band_gap_with_spin_orbit_eV": 0.0, "states_at_fermi_level_with_spin_orbit_per_eV_per_atom": 0.37, "dimensions_of_bonding": 3, "is_polar": false, "nearest_neighbours_Å": {"Au–Sb": 2.72, "Au–Au": 2.75, "Au–Sn": 2.83}, "neighbours": {"Au1": "1 Sb at 2.76 Å, 6 Au at 2.77 to 3.11 Å and 1 Sn at 2.83 Å", "Au2": "6 Au at 2.75 to 2.97 Å, 1 Sb at 2.77 Å and 1 Sn at 2.91 Å", "Au3": "3 Sb (1 at 2.72, 1 at 2.84 and 1 at 3.24 Å) and 5 Au at 2.77 to 3.11 Å", "Au4": "4 Au at 2.84 to 2.97 Å, 2 Sn at 2.85 and 2.90 Å and 2 Sb at 2.89 and 3.05 Å", "Sn": "8 Au at 2.83 to 2.91 Å [hexagonal bipyramid]", "Sb": "7 Au at 2.72 to 3.24 Å"}, "shortest_distances_of_other_pairs_Å": {"Sb–Sb": 3.48, "Sn–Sn": 3.98}, "lowest_mixture_of_other_formulas": [{"formula": "Au", "share_of_atoms": 0.545}, {"formula": "AuSb2", "space_group": "Pa-3", "share_of_atoms": 0.273, "formation_energy_eV_per_atom": -0.059, "structure_is_from": "the Materials Project"}, {"formula": "AuSn", "space_group": "P6_3/mmc", "share_of_atoms": 0.182, "formation_energy_eV_per_atom": -0.13, "structure_is_from": "the Materials Project"}], "energy_above_that_mixture_meV_per_atom": 76}, "structure": {"cell": {"a": 3.985, "b": 6.684, "c": 9.178, "alpha": 108.6, "beta": 96.99, "gamma": 88.36}, "sites": [["Au", "2i", 0.1803, 0.076, 0.7336], ["Au", "2i", 0.2794, 0.6398, 0.0839], ["Au", "2i", 0.3648, 0.1792, 0.4461], ["Au", "2i", 0.4522, 0.7212, 0.8166], ["Sn", "1a", 0, 0, 0], ["Sb", "2i", 0.1121, 0.5955, 0.3567]], "relaxed_in": "r²SCAN", "before_relaxation": {"source": "a calculated one from the Alexandria database", "space_group": "P-1", "cell": {"a": 3.907, "b": 6.593, "c": 9.468, "alpha": 104.48, "beta": 96.05, "gamma": 90.09}, "sites": [["Au", "2i", 0.1917, 0.0793, 0.7289], ["Au", "2i", 0.2761, 0.6394, 0.0855], ["Au", "2i", 0.3483, 0.1806, 0.447], ["Au", "2i", 0.4474, 0.721, 0.8178], ["Sn", "1a", 0, 0, 0], ["Sb", "2i", 0.1348, 0.5853, 0.3597]]}}, "notes_on_the_results": {"notes": ["No lower state came from starting with parallel spins."]}, "run_times": {"relaxation_and_ground_state": ["The learned potential PET-MAD, first guess at the structure, which DFT may not use (11 atoms): 17 s on 4 vCPUs (AMD EPYC).", "r²SCAN single point (11 atoms, 48 k-points, spin-polarised): 21 s on 4 vCPUs (Intel Xeon).", "r²SCAN single point, 4 runs (11 atoms): from 10 s to 17 s (both of those: 160 k-points, spin-polarised, light settings) on 16 vCPUs, summing to 54 s.", "r²SCAN relaxation, 2 runs (11 atoms): 53 s (180 k-points, 8 steps) and 81 s (420 k-points, 6 steps) on 16 vCPUs (Intel Xeon).", "r²SCAN single point with band energies (11 atoms, 200 k-points, bands at 539 k-points): 21 s on 16 vCPUs (AMD EPYC).", "r²SCAN single point with density of states (11 atoms, 96 k-points, 768-point k-mesh for the density of states): 17 s on 16 vCPUs (Intel Xeon).", "r²SCAN+SOC single point with density of states (11 atoms, 96 k-points, 768-point k-mesh for the density of states): 84 s on 16 vCPUs (AMD EPYC).", "Together these used 85 vCPU-minutes."]}}